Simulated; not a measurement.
{"formula": "Sc3Pt4", "space_group": "R-3", "property": "electric field gradients and quadrupole couplings", "method": {"name": "r²SCAN", "program": "dft", "known_error": "These runs use's own PAW data, which differ from the ground state's."}, "notes": ["The gradients are for atoms at rest. Vzz is the tensor's principal value of largest size. A coupling is the size of eQVzz/h, for the isotope's tabulated quadrupole moment Q (Stone, IAEA, INDC(NDS)-0833, 2021). A site's number counts its element's sites in the structure's order.", "Spin–orbit coupling is left out, which can move the gradients at and beside Pt. In our tests it moved some heavy elements' by next to nothing, and Bi's in Bi₂Se₃ by over half."], "caution": "Some of these results are doubtful; see the notes after them.", "values": {"sites": {"Sc": {"Vzz_1e21_V_per_m2": -1.86, "asymmetry": 0.63, "isotope": "45Sc", "quadrupole_coupling_size_MHz": 9.89, "highest_NQR_line_MHz": 2.03}, "Pt1": {"Vzz_1e21_V_per_m2": -34.6, "asymmetry": 0.0, "Vzz_axis": "along c (towards a neighbouring Pt)"}, "Pt2": {"Vzz_1e21_V_per_m2": -27.4, "asymmetry": 0.0, "Vzz_axis": "along c (towards a neighbouring Pt)"}, "Pt3": {"Vzz_1e21_V_per_m2": -8.05, "asymmetry": 0.77, "Vzz_axis": "at 85° to its shortest bond (to Sc)"}}}, "structure": {"cell": {"a": 12.363, "c": 5.536}, "sites": [["Sc", "18f", 0.0416, 0.2147, 0.2309], ["Pt", "3a", 0, 0, 0], ["Pt", "3b", 0, 0, 0.5], ["Pt", "18f", 0.0486, 0.2626, 0.7156]], "relaxed_in": "r²SCAN", "starting_structure": "a calculated one from the Alexandria database"}, "ground_state": {"method": "r²SCAN", "program": "dft", "energy_above_hull_meV_per_atom": 4, "magnetic_order": "none"}, "notes_on_the_results": {"notes": ["By Löwdin's projections in the DFT code, Pt1's d orbitals hold 9.05 electrons, and dxy + dx²−y² − (dxz + dyz)/2 − dz² is +0.04, with z along the axis of Vzz; Pt2's d orbitals hold 9.09 electrons, and dxy + dx²−y² − (dxz + dyz)/2 − dz² is +0.06, with z along the axis of Vzz; Pt3's d orbitals hold 9.08 electrons, and dxy + dx²−y² − (dxz + dyz)/2 − dz² is 0.00, with z along the axis of Vzz. These counts move charge from anions to cations, so they compare only between sites with like neighbours, and to about 0.03 electron. A positive imbalance makes Vzz more positive, but uneven p orbitals, which aren't counted, often outweigh it.", "The gradient at Pt1, Pt2 and Pt3 is what is left of large parts that cancel.", "At Sc, a coarser mesh of k-points may change the gradient by up to a quarter, or by 0.04 × 10²¹ V/m² where it is small.", "We haven't compared a gradient at Pt1, Pt2 and Pt3 with measurement, so the known error doesn't cover it."]}, "run_times": {"this_property": ["r²SCAN single point with electric field gradients (14 atoms, 896 k-points): 1.7 min on 4 vCPUs (Intel Xeon).", "r²SCAN single point with electric field gradients on a coarser k-mesh as a check (14 atoms, 432 k-points): 63 s on 4 vCPUs (Intel Xeon).", "r²SCAN single point (14 atoms, 432 k-points): 19 s on 16 vCPUs (AMD EPYC).", "Together these used 16 vCPU-minutes."]}}